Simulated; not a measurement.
{"formula": "BaInGaF6", "space_group": "P3m1", "property": "surface energy and band edges", "of": {"face": "(0 1 -1 2)", "terminations": ["2 F, with Ba at 0.63 Å beneath it as cut", "2 F, with InF at 1.06 Å beneath it as cut"]}, "method": {"name": "r²SCAN on a slab", "program": "dft"}, "notes": ["The cut isn't flat, but goes round some atoms.", "The slab's two sides differ, so its energy and stress are their means, and any pair of numbers is in the order of the terminations.", "The slab is bare and stoichiometric. A learned potential (PET-OMat) chose its cut.", "The remaining notes are on the crystal's structure and ground state.", "The gap of a halide in r²SCAN is typically 25 to 35% too narrow, by our tests."], "caution": "Some of these results are doubtful; see the notes after them.", "values": {"mean_surface_energy_J_per_m2": null, "ionisation_energy_eV": null, "electron_affinity_eV": null}, "structure": {"cell": {"a": 5.736, "c": 4.709}, "sites": [["Ba", "1a", 0, 0, 0], ["In", "1b", "1/3", "2/3", 0.4682], ["Ga", "1c", "2/3", "1/3", 0.6732], ["F", "3d", 0.5093, 0.4907, 0.9032], ["F", "3d", 0.8302, 0.1698, 0.4653]], "relaxed_in": "r²SCAN", "starting_structure": "a calculated one from the Alexandria database", "slab": {"atoms": 72, "thickness_A": 17.0, "surface_cell": {"a": 5.74, "b": 10.99, "gamma": 90.0}}}, "ground_state": {"method": "r²SCAN", "program": "dft", "energy_above_hull_meV_per_atom": 43, "magnetic_order": "none"}, "notes_on_the_results": {"notes": ["Those differ slightly, which adds to the error of any difference between the runs, and can by itself fail a check.", "As cut, the slab has an electric field inside, from a polar cut or from charge that passes between its sides, and it wasn't relaxed. Another termination of this face needn't have one. Such a field tilts a slab's levels, and makes its energy depend on its thickness. So its figures are unreliable, and none is given as a value.", "The cut breaks 12.7 Ba–F (2.76 to 3.03 Å) and 4.8 In–F (2.69 to 2.87 Å) bonds per nm², besides 7.9 In–F (3.18 Å) contacts, for the two new faces together."], "on_the_method": {"known_error": "None applies, since it gives no value."}}, "run_times": {"this_property": ["The learned potential PET-OMat, first guess at the structure, which DFT may not use (9 atoms): 11 s on 4 vCPUs (Intel Xeon).", "The learned potential PET-OMat, screening and relaxations of candidate slabs, 6 runs (at most 128 atoms): from 83 s (1 face) to 5.8 min (12 faces) on 16 vCPUs (Intel Xeon), summing to 13 min.", "r²SCAN single point, 18 runs: from 7 s (9 atoms, 1,400 k-points) to 3.3 min (72 atoms, 50 k-points, cell with vacuum) on 16 vCPUs, summing to 14 min.", "r²SCAN single point, 7 runs: from 7 s (9 atoms, 96 k-points) to 41 s (45 atoms, 16 k-points, cell with vacuum) on 4 vCPUs, summing to 92 s.", "r²SCAN single point, 2 runs (45 atoms, cell with vacuum): 65 s (20 k-points) and 3.5 min (120 k-points) on 16 vCPUs (AMD EPYC).", "r²SCAN relaxation in a fixed cell, 4 runs (6 k-points, cell with vacuum): from 43 s (54 atoms, 6 steps) to 2.1 min (81 atoms, 10 steps) on 16 vCPUs (AMD EPYC), summing to 4.7 min.", "r²SCAN single point with band energies, 2 runs (81 atoms, 9 k-points, bands at 17 k-points, cell with vacuum): 2.1 to 2.3 min each on 16 vCPUs (AMD EPYC).", "r²SCAN single point with band energies, 2 runs (9 atoms, bands at 1 k-point): 5 s (48 k-points) and 5 s (80 k-points) on 4 vCPUs (AMD EPYC).", "HSE06 single point (9 atoms, 48 k-points): 9 s on 16 vCPUs (AMD EPYC).", "HSE06 single point (54 atoms, 4 k-points, cell with vacuum): 54 s on 16 vCPUs (AMD EPYC).", "Together these used 11 vCPU-hours.", "These runs were for 8 cuts of its faces together."]}}